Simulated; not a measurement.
{"material": "amorphous Cu₇₁Mo₂₉", "family": "amorphous metals", "design": {"base": "Cu", "second": "Mo", "second_percent": 29, "third": null, "third_percent": 0, "fourth": null, "fourth_percent": 0}, "nominal_atomic_percent": {"Cu": 71.0, "Mo": 29.0}, "method": "The learned potential PET-MAD-S 1.6 cooled 6 melts of about 100 atoms (starting temperature 1600 to 2300 K) at 14 to 54 K/ps, with its pressure corrected to DFT's, to 45% of their starting temperature, and then to 300 K in a few ps. r²SCAN then relaxed each glass's atoms and volume at 0 K. So fast a quench leaves more disorder than a real glass has, and the composition may really crystallise or unmix. VASP then calculated the cells in r²SCAN at one k-point, without spin. A cell counts as relaxed if no force is over 0.15 eV/Å. For the moduli, our DFT code relaxed the atoms of each cell further, to a tolerance of 0.01 eV/Å, in r²SCAN at one k-point, at VASP's volume and with spin treated as in VASP. In the cells that gave moduli, atoms moved by up to 1.15 Å, so some of the moduli are of a slightly different structure from the other values'. Our DFT code then relaxed the atoms again under each of six strains, at ±1%. A cell gives no moduli if an atom then moves by over 0.15 Å. The cells that stay elastic may be stiffer than the others. A standard error from two or three cells can be far too small. One k-point is coarse for a metal, so a finer mesh could move the moduli either way. The moduli are Voigt's averages, an upper bound. Neighbours are counted within the mean of their solid-angle shells, and their means are over the atoms. The mean bond length averages each kind of bond's median. The formation energy is from the elements' crystals and molecules, whose runs had their own cutoff and k-meshes, with no correction.", "check_against_measurements": {"summary": "Against measurements on amorphous metals, this method's mean error, and its root-mean-square error in a change, were: density 3% high and 9% (31 cases); Young's modulus 9% low and 17% (58 cases, and 2 with no value). Over amorphous materials of all sorts, they were 1% high and 2% for 50 bond lengths, and 1% high and 13% for 53 coordination numbers. No formation energy or thermal conductivity was compared. Magnetisations were compared almost only for alloys rich in Fe, Co and Ni. The spins start parallel, so a dilute alloy can keep a moment here and really be no ferromagnet, as Co₄₅Y₅₅ did, with 0.12 T. Moduli for which DFT relaxed the atoms under strain, as here, weren't compared with measurements. In those that were, a learned potential proposed how the atoms shift, which relaxes them less fully, and so gives stiffer values. So this record's method is probably further below measured moduli, on average, than that comparison shows.", "properties": {"density": {"bar": "missed, with an error in a change of 9%, against a bar of 5.5% and 80% for predicting no change", "least_change_taken_as_resolved": "10%"}, "Young's modulus": {"bar": "unchecked", "least_change_taken_as_resolved": "22%"}}}, "caution": "Some of these results are doubtful; see the notes after them.", "density_g_per_cm3": {"mean": 9.266, "standard_error": 0.01, "cells": 5}, "youngs_modulus_gpa": {"mean": 90.386, "standard_error": 3.17, "cells": 3}, "mean_coordination": {"mean": 12.333, "standard_error": 0.059, "cells": 5}, "mean_bond_length_angstrom": {"mean": 2.643, "standard_error": 0.003, "cells": 5}, "formation_energy_ev_per_atom": {"mean": 0.244, "standard_error": 0.004, "cells": 5}, "reuss_lower_bound_on_youngs_modulus_gpa": 66.353, "neighbours": {"Cu": {"Cu": {"number": 9.373, "median_distance_angstrom": 2.538}, "Mo": {"number": 2.63, "median_distance_angstrom": 2.741}}, "Mo": {"Cu": {"number": 6.421, "median_distance_angstrom": 2.741}, "Mo": {"number": 6.717, "median_distance_angstrom": 2.815}}}, "notes_on_the_results": {"known_limit": "A later test found that the cells of amorphous Cu₇₁Mo₂₉ have partly unmixed. On average, Cu is 87% of the atoms in a cell's richer half and 53% in the other, where a random mix would give about 78% and 64%. The means over the cells may therefore depend on their size, and needn't be a uniform film's.", "remarks": ["2 of the 6 melts showed Bragg peaks at first, and ended amorphous only when cooled again, faster.", "Cell 1 gave no elastic constants. An atom moved by over 0.15 Å under a strain of 1%, which doesn't count as elastic.", "Cell 2 gave no elastic constants. An atom moved by over 0.15 Å under a strain of 1%, which doesn't count as elastic.", "Cell 4 gave no relaxation. The relaxation stalled."]}, "run_times": ["tight r²SCAN relaxation in our DFT code, 5 runs (99 to 101 atoms): 55 to 110 s each on 16 vCPUs (AMD EPYC, Intel Xeon).", "r²SCAN relaxations in our DFT code at a strain of each sign, 22 runs (99 to 101 atoms): 58 to 250 s each on 16 vCPUs (AMD EPYC, Intel Xeon)."]}